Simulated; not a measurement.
{"formula": "K2CoBr2F2", "space_group": "C2/m", "property": "effective masses", "method": {"name": "r²SCAN+U without spin–orbit coupling or phonons, as the bare bands' conductivity masses, averaged over each edge's carriers at 300 K", "program": "The DFT code and BoltzTraP2 26.3.1"}, "notes": ["A carrier's mass is the harmonic mean over directions.", "The distance to the next band is the least at one k-point, among the states within 0.1 eV of the edge.", "A density-of-states mass is that of one band with both spins which would hold as many carriers.", "The moments are held in their order, which a real crystal may have lost at 300 K. Another order, even of nearly the same energy, can halve or double a heavy mass.", "Values are capped at 50 mₑ. A heavier mass is only rough, and the interpolation's noise can make it far too light.", "These masses can depend strongly on the U, and with the same U two codes differed by a quarter in one of our tests. Real carriers in such a crystal may hop as small polarons, which are left out.", "Coordinates of k are in the reciprocal axes of the conventional cell.", "The remaining notes are on the crystal's structure and ground state.", "In our tests on five chlorides and bromides, the gap in r²SCAN with a U was up to 1.5 eV too narrow. We have tested no fluoride, whose gap may be several eV too narrow.", "r²SCAN+U can choose the wrong magnetic order, or give one to a crystal that really has none."], "caution": "Some of these results are doubtful; see the notes after them.", "structure": {"cell": {"a": 12.605, "b": 4.002, "c": 7.415, "beta": 121.72}, "sites": [["K", "4i", 0.1874, 0, 0.733], ["Co", "2a", 0, 0, 0], ["Br", "4i", 0.4513, 0, 0.7164], ["F", "4i", 0.1705, 0, 0.0713]], "relaxed_in": "r²SCAN+U (U = 2.3 eV on Co)", "starting_structure": "a calculated one from the Alexandria database"}, "values": {"electron_mass_mₑ": "over 50", "electron_masses_by_direction_mₑ": {"along b": 40, "at 10° from c": "over 50", "at 10° from the normal to the bc plane": "over 50"}, "electron_density_of_states_mass_mₑ": 16, "effective_density_of_conduction_states_at_300_K_per_cm3": 1.6e+21, "conduction_bottom_at": "zone-boundary point k = (1, 0, 0)", "distance_to_the_next_conduction_band_of_its_spin_eV": 0.4, "distance_to_the_conduction_bottom_of_the_other_spin_eV": 1.21, "hole_mass_mₑ": 4.7, "hole_masses_by_direction_mₑ": {"along c": 2.2, "along b": 5.2, "normal to the bc plane": "over 50"}, "hole_density_of_states_mass_mₑ": 5.3, "effective_density_of_valence_states_at_300_K_per_cm3": 3.1e+20, "valence_top_at": "zone-boundary point k = (0.5, 0.5, 0)", "distance_to_the_next_valence_band_of_its_spin_eV": 0.45, "distance_to_the_valence_top_of_the_other_spin_eV": 0.11}, "ground_state": {"method": "r²SCAN+U", "program": "dft", "energy_above_hull_meV_per_atom": 39, "magnetic_order": "ferromagnetic", "kind_of_order_is_decided_in_this_method": false}, "notes_on_the_results": {"notes": ["Electrons, whose edge lies at the zone-boundary point k = (1, 0, 0): 40.2 mₑ along b, 130 at 10° from c and 460 at 10° from the normal to the bc plane, with a harmonic mean of 86. Their density-of-states mass, that of one band with both spins which would hold as many carriers as all their valleys do, is 16.0 mₑ. At the edge's own wavevector, the next band of its spin lies 0.66 eV higher. Among the states within 0.1 eV of the edge, that vertical distance falls to about 0.40 eV. The other spin's edge lies about 1.21 eV higher.", "Holes, whose edge lies at the zone-boundary point k = (0.5, 0.5, 0): 2.25 mₑ along c, 5.18 along b and 220 normal to the bc plane, with a harmonic mean of 4.68. Their density-of-states mass, that of one band with both spins which would hold as many carriers as all their valleys do, is 5.32 mₑ. At the edge's own wavevector, the next band of its spin lies 0.59 eV lower. Among the states within 0.1 eV of the edge, that vertical distance falls to about 0.45 eV. The other spin's edge lies about 0.11 eV lower.", "HSE06 puts the conduction bottom at zone-boundary point k = (0.5, 0.5, 0), so the electrons' masses may differ from these.", "The remaining notes are on the crystal's structure and ground state.", "The magnetic order is undecided, since the lowest states are too close to rank with confidence."], "on_the_method": {"known_error": "We have no test on magnets or on bands as narrow as its electrons' and holes', whose masses depend strongly on the functional and the U, and whose real carriers often hop as small polarons."}}, "run_times": {"this_property": ["r²SCAN+U single point with band energies, 5 runs (7 atoms, 288 k-points, spin-polarised): from 13 s (bands at 94 k-points) to 28 s (bands at 320 k-points) on 16 vCPUs (Intel Xeon), summing to 84 s.", "BoltzTraP2, band interpolation and Boltzmann transport (7 atoms, 5 bands, 613 irreducible k-points): 9 s on 4 vCPUs (Intel Xeon).", "Together these used 23 vCPU-minutes."]}}